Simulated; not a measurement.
{"formula": "Fe3O2F2", "space_group": "Pmma", "property": "dielectric response", "method": {"name": "r²SCAN+U (U = 2.5 eV on Fe) finite displacements for the vibrations and the Born charges, by forces and Berry phases, and HSE06 perturbation theory for the electronic permittivity, at 0 K, in its magnetic order and averaged over that order's domains", "program": "dft", "known_error": "In our tests of this method on magnetic insulators in which HSE06 gave a value, most of them with a U, the electronic permittivity was typically 5% from the measured one (12 crystals, whose mean errors reached 10%), and the static one typically 7% (15, many measured at room temperature, whose mean errors reached 21%)."}, "notes": ["Perturbation theory here doesn't take r²SCAN with spin, so the electronic permittivity is HSE06's, on the same structure.", "The indices and the reflectance, at normal incidence, hold well below the gap and above the vibrations, and the polarisability is by Clausius and Mossotti's relation. A single permittivity is a mean over directions, and the single index and the reflectance follow from the mean electronic permittivity. The principal indices are listed lowest first, and the birefringence is their spread.", "Tensors have x along a and y in the plane of a and b, and a Born tensor is that of the atom at its site's listed position, with a row for each direction of the field. An element's sites are numbered in the structure's order.", "The listed frequencies are harmonic, at Γ and transverse, with each degenerate set given once, and a negative one is imaginary. Stability away from Γ wasn't calculated.", "The remaining notes are on the crystal's structure and ground state.", "In our tests on oxides, the gap in r²SCAN with a U missed measured ones by 0.5 eV on average, and was about as often too wide as too narrow.", "r²SCAN+U can choose the wrong magnetic order, or give one to a crystal that really has none."], "caution": "Some of these results are doubtful; see the notes after them.", "values": {"static_permittivity": null, "electronic_permittivity": 3.47, "ionic_permittivity": null, "refractive_index": 1.86, "principal_refractive_indices": [1.817, 1.848, 1.924], "birefringence": 0.108, "reflectance_below_the_gap": 0.091, "electronic_polarisability_Å3_per_formula_unit": 9.05, "static_permittivity_tensor": null, "electronic_permittivity_tensor": [[3.7, 0, 0], [0, 3.41, 0], [0, 0, 3.3]], "born_charges_e": [{"site": "Fe1", "mean": 2.18, "tensor": [[2.0, 0, -0.2], [0, 2.0, 0], [-0.17, 0, 2.53]]}, {"site": "Fe2", "mean": 2.23, "tensor": [[2.75, 0, 0], [0, 1.92, 0], [0, 0, 2.02]]}, {"site": "Fe3", "mean": 2.28, "tensor": [[2.36, 0, 0], [0, 2.52, 0], [0, 0, 1.96]]}, {"site": "O", "mean": -1.98, "tensor": [[-2.47, 0, -0.1], [0, -1.75, 0], [-0.12, 0, -1.71]]}, {"site": "F1", "mean": -1.37, "tensor": [[-1.47, 0, 0], [0, -1.57, 0], [0, 0, -1.06]]}, {"site": "F2", "mean": -1.37, "tensor": [[-0.72, 0, 0], [0, -1.36, 0], [0, 0, -2.03]]}], "infrared_active_frequencies_cm-1": [78, 97, 128, 137, 144, 184, 190, 256, 256, 266, 270, 282, 307, 356, 394, 472, 527, 563, 626], "permittivity_that_each_adds": null, "other_optical_frequencies_cm-1": [-394, -392, 60, 87, 111, 127, 135, 148, 181, 220, 235, 256, 298, 308, 341, 369, 449, 525, 536, 620], "highest_polar_longitudinal_frequency_cm-1": 647}, "structure": {"cell": {"a": 6.291, "b": 3.193, "c": 8.355}, "sites": [["Fe", "2a", 0, 0, 0], ["Fe", "2e", 0.25, 0, 0.3183], ["Fe", "2f", 0.25, 0.5, 0.7296], ["O", "4i", 0.0349, 0, 0.7683], ["F", "2f", 0.25, 0.5, 0.0172], ["F", "2f", 0.25, 0.5, 0.4783]], "relaxed_in": "r²SCAN+U (U = 2.5 eV on Fe)", "starting_structure": "a calculated one from the Materials Project"}, "ground_state": {"method": "r²SCAN+U", "program": "dft", "energy_above_hull_meV_per_atom": 57, "magnetic_order": "ferrimagnetic"}, "notes_on_the_results": {"notes": ["The static permittivity is too unsure to count as a result. A vibration at Γ is imaginary, at 394i cm⁻¹, so in r²SCAN+U the crystal would distort, unless zero-point motion or heat holds it. The ions' response holds only at a minimum. Moving the atoms along the vibration at 394i cm⁻¹ would lower the space group to P222_1. As calculated, the static permittivity would be 11.4 along a, 9.53 along b and 7.74 along c, with a mean of 9.55.", "The lowest optical vibration's kinetic energy is 100% O, and the highest one's 98% O.", "Where the gap without exact exchange is narrow or closed, as it is here, HSE06's electronic permittivity can be far off.", "The structure's symmetry forbids piezoelectricity.", "For comparison, the crystal was relaxed again and calculated wholly in PBEsol, with a U of 3.5 eV on Fe. Its volume there is 1.1% smaller. Its gap on the k-mesh is then 1.09 eV. That gives a mean electronic permittivity of 4.17 and no firm static one, with the lowest vibration at 339i cm⁻¹. That relaxation, and any run in PBEsol with phonons or Berry phases, count in this record's times, but not in its values.", "The remaining notes are on the crystal's structure and ground state.", "Another structure of this formula, one from the Materials Project in space group P2_1/c, lies 12 meV per atom below the crystal.", "The lowest calculated mixture of competing phases rests on the fitted energy of Fe, with which that metal's compounds are usually off by 0.1 eV for each of its atoms, and seldom by over 0.3. Alloys and other metal-rich compounds of Fe are left out in r²SCAN+U, and one of them might lower the mixture.", "In its magnetic order, a distortion strains the crystal by up to 0.3% and shifts atoms by up to 0.02 Å, which is averaged out in the structure that is given."]}, "run_times": {"this_property": ["r²SCAN+U finite-difference Γ-point phonons with their ground state (14 atoms, 100 k-points, spin-polarised): 26 min on 16 vCPUs (Intel Xeon).", "r²SCAN+U single point with Berry-phase polarisation, 29 runs (14 atoms, 180 k-points, spin-polarised): 23 to 99 s each on 16 vCPUs (Intel Xeon), summing to 24 min.", "HSE06 single point (14 atoms, 30 k-points, spin-polarised): 2.5 min on 16 vCPUs (Intel Xeon).", "HSE06 DFPT permittivity and Born charges with their ground state (14 atoms, 30 k-points, further k-points of its own for the field's response, spin-polarised): 8.4 min on 16 vCPUs (Intel Xeon).", "PBEsol+U single point, 4 runs (14 atoms, spin-polarised): from 10 s (36 k-points, light settings) to 20 s (60 k-points) on 4 vCPUs (Intel Xeon), summing to 58 s.", "PBEsol+U single point (14 atoms, 216 k-points, spin-polarised): 21 s on 16 vCPUs (Intel Xeon).", "PBEsol+U search for the lowest filling of the orbitals, 2 runs (14 atoms, 18 k-points, spin-polarised, light settings): 21 s to 2.3 min each on 4 vCPUs (Intel Xeon).", "PBEsol+U relaxation (14 atoms, 60 k-points, spin-polarised, 6 steps): 6 s on 16 vCPUs (AMD EPYC).", "PBEsol+U single point with band energies, 2 runs (14 atoms, 216 k-points, spin-polarised): 17 s (bands at 25 k-points) and 27 s (bands at 118 k-points) on 16 vCPUs (Intel Xeon).", "PBEsol+U DFPT Γ-point phonons, permittivity and Born charges with their ground state (14 atoms, 140 k-points, 336-point k-mesh for the field's response in a reduced basis, spin-polarised): 30 min on 16 vCPUs (Intel Xeon).", "Together these used 25 vCPU-hours."]}}